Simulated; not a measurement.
{"formula": "La2RhAl3", "space_group": "P6_3/mmc", "property": "Bader charges", "method": {"name": "r²SCAN, with Bader's analysis of the density", "program": "our DFT code", "known_error": "In our tests on over 100 crystals, our DFT code's and VASP's mean charges of an element differed by 0.01 e in the median, and by about 0.3 e at most, in perchlorates, where our DFT code's match a calculation with all the electrons."}, "notes": ["A Bader charge is not an oxidation state: in a salt it's usually smaller, and in an alloy it also counts how the atoms share the space.", "Our own script averages the atoms' charges, and gives any maximum of the density on a bond between two like atoms of a non-metal or metalloid to those atoms.", "Electrons between the atoms, as in an electride, count as an atom's unless the density has a maximum there."], "values": {"mean_charges_e": {"La": 1.15, "Rh": -2.54, "Al": 0.08}, "mean_basin_volumes_Å3": {"La": 22.7, "Rh": 28.8, "Al": 17.7}}, "structure": {"cell": {"a": 5.802, "c": 8.734}, "sites": [["La", "4f", "1/3", "2/3", 0.0584], ["Rh", "2a", 0, 0, 0], ["Al", "6h", 0.8444, 0.6888, 0.25]], "relaxed_in": "r²SCAN", "starting_structure": "a calculated one from the Alexandria database"}, "ground_state": {"method": "r²SCAN", "program": "our DFT code", "energy_above_hull_meV_per_atom": 28, "magnetic_order": "none"}, "run_times": {"this_property": ["Our DFT code, r²SCAN single point with Bader charges (12 atoms, 486 k-points): 44 s on 4 vCPUs (AMD EPYC)."]}}